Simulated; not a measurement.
{"formula": "CuNpCl5", "space_group": "C2/c", "property": "relaxed structure and formation energy", "method": {"name": "r²SCAN+rVV10", "program": "dft", "known_error": "On compounds of Pa to Cm in our tests, with or without rVV10, it missed over 50 measured formation enthalpies by 0.07 to 0.08 eV per atom and 147 volumes by 2.2% on average."}, "notes": ["A learned potential took the relaxation's first steps, and DFT finished it. No distortion of lower symmetry was looked for, except any that an order of spins or orbitals brings, so the crystal may be unstable against one.", "The values with spin–orbit coupling rest on a further run, with no atom moved and the spins started along c. All the others leave it out. With Pa to Cm we haven't tested the coupling's effect on the formation energy against measurement, and it can differ much between functionals and between programs.", "The hull is built from a list of measured and predicted phases of these elements, in the same method. Most of those were relaxed by a learned potential and then loosely by DFT, which in a few left the potential's cell as it was.", "In our tests the cohesive energies of 22 transition metals missed by 0.4 eV per atom on average, and a compound carries its elements' errors in proportion.", "In our tests the cohesive energies of Th to Cm missed by up to 1 eV per atom.", "A label such as Cl1 counts that element's sites, in the structure's order.", "The formation energy is relative to fcc Cu, α-Np and Cl₂ molecules.", "Our list of phases has no other structure of this formula, so none was compared.", "r²SCAN binds monovalent Cu in halides too weakly against divalent Cu and the metal, by 0.3 to 0.5 eV for each Cu atom in our tests against measurement. So it makes the real CuCl, CuBr and CuI unstable, and halides with less Cu too stable.", "A partly filled 5f shell has several states in r²SCAN, and a calculation can end in one that is up to 0.1 eV per atom above the lowest, with another gap and another ranking of the magnetic orders.", "The moments on neptunium are the spins alone, without the orbital moment, which opposes the spin and is usually as large or larger. The real moments on neptunium, and their order, may be quite different, or they may vanish.", "Neptunium has no stable isotope, so this crystal is radioactive.", "r²SCAN+rVV10 can choose the wrong magnetic order, or give one to a crystal that really has none."], "values": {"formation_energy_eV_per_atom": -1.72, "energy_above_hull_meV_per_atom": 72, "cohesive_energy_eV_per_atom": 3.95, "band_gap_eV": 0.64, "gap_is_direct": true, "least_direct_gap_eV": 0.64, "density_g_per_cm3": 4.03, "volume_Å3_per_atom": 28.11, "magnetic_order": "ferromagnetic", "kind_of_order_is_decided_in_this_method": true, "net_moment_μB_per_formula_unit": 3.0, "formation_energy_with_spin_orbit_eV_per_atom": -1.713, "band_gap_with_spin_orbit_eV": 0.59, "dimensions_of_bonding": 3, "is_polar": false, "nearest_neighbours_Å": {"Cu–Cl": 2.26, "Np–Cl": 2.59}, "neighbours": {"Cu": "4 Cl (2 at 2.26 and 2 at 2.30 Å) [CuCl₄ tetrahedron, angles 102 to 127°]", "Np": "6 Cl (2 at 2.59, 2 at 2.60 and 2 at 2.69 Å) [NpCl₆ octahedron]", "Cl1": "2 Np at 2.69 Å (148° apart)", "Cl2": "1 Cu at 2.30 Å and 1 Np at 2.59 Å", "Cl3": "1 Cu at 2.26 Å and 1 Np at 2.60 Å"}, "lowest_mixture_of_other_formulas": [{"formula": "NpCl3", "space_group": "P6_3/m", "share_of_atoms": 0.571, "formation_energy_eV_per_atom": -2.533, "structure_is_from": "the Materials Project"}, {"formula": "CuCl2", "space_group": "C2/m", "share_of_atoms": 0.429, "formation_energy_eV_per_atom": -0.804, "structure_is_from": "the Materials Project"}], "energy_above_that_mixture_meV_per_atom": 72}, "structure": {"cell": {"a": 10.127, "b": 8.825, "c": 9.979, "beta": 118.06}, "sites": [["Cu", "4e", 0, 0.1464, 0.25], ["Np", "4c", 0.25, 0.25, 0], ["Cl", "4e", 0, 0.6656, 0.25], ["Cl", "8f", 0.1204, 0.3094, 0.1639], ["Cl", "8f", 0.1657, 0.0319, 0.4672]], "relaxed_in": "r²SCAN+rVV10", "before_relaxation": {"source": "a calculated one from the Alexandria database", "space_group": "C2/c", "cell": {"a": 10.279, "b": 9.669, "c": 10.017, "beta": 118.76}, "sites": [["Cu", "4e", 0, 0.137, 0.25], ["Np", "4c", 0.25, 0.25, 0], ["Cl", "4e", 0, 0.6674, 0.25], ["Cl", "8f", 0.1194, 0.2864, 0.1649], ["Cl", "8f", 0.1654, 0.0075, 0.4531]]}}, "notes_on_the_results": {"notes": ["Through its 4 Cl, Cu shares corners with 4 Np. Through its 6 Cl, Np shares corners with 4 Cu and 2 Np (Np–Cl–Np 148°).", "The band gap is direct, at the zone-boundary point k = (1, 0, 0). Both edges of the gap belong to the majority spin. The conduction bands are as low at the zone-boundary point k = (0.5, 0.5, −0.5), to within 0.01 eV. r²SCAN puts the filled 5f levels of neptunium too high and the empty ones too low, so the real gap may be much wider than r²SCAN's, as it was by 1.5 to 2 eV in our tests of three dioxides. Here k is in the reciprocal axes of the conventional cell.", "Spin–orbit coupling changes the gap by at most a third, and on average narrows the direct gaps by under a third of the least one, so the bands are taken not to be inverted by it."]}, "run_times": {"relaxation_and_ground_state": ["The learned potential PET-OMat, first guess at the structure, which DFT may not use (14 atoms): 10 s on 4 vCPUs (AMD EPYC).", "r²SCAN+rVV10 single point, 27 runs (spin-polarised): from 33 s (14 atoms, 60 k-points, light settings) to 8.2 min (28 atoms, 64 k-points) on 16 vCPUs, summing to 64 min.", "r²SCAN+rVV10 single point (14 atoms, 63 k-points, light settings): 84 s on 4 vCPUs (Intel Xeon).", "r²SCAN+rVV10 relaxation, 2 runs (14 atoms, spin-polarised): 96 s (63 k-points, 2 steps) and 7.3 min (45 k-points, 10 steps) on 16 vCPUs.", "r²SCAN+rVV10 single point with band energies, 4 runs (14 atoms, spin-polarised): from 96 s (36 k-points, bands at 17 k-points) to 4.1 min (128 k-points, bands at 109 k-points) on 16 vCPUs (Intel Xeon), summing to 12 min.", "r²SCAN+rVV10+SOC single point with band energies, 2 runs (14 atoms, 36 k-points): 2.5 min (bands at 17 k-points) and 18 min (with a search for the band edges over many further k-points) on 16 vCPUs.", "Together these used 28 vCPU-hours."]}}